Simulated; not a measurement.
{"formula": "Mg2InSbN4", "space_group": "Pmn2_1", "property": "lattice thermal conductivity", "of": {"temperature_K": 600}, "method": {"name": "the phonons' Boltzmann equation with three-phonon, four-phonon and isotope scattering, and wave-like tunnelling between branches, on forces from r²SCAN", "program": "The DFT code, phono3py 4.13 and FourPhonon 1.3, with our own scripts for the force constants", "known_error": "In our test of r²SCAN near 300 K on 44 crystals that are bonded in three dimensions, it lay typically 13% above single crystals' measured values and 50% above polycrystals', and one in ten was off by a factor of 2."}, "notes": ["The crystal is taken as perfectly ordered, and any mixing of its elements on one kind of site, as in a solid solution, would usually lower the conductivity, and greatly if their masses differ widely.", "The conductivity is a mean over directions, for the perfect lattice as it is at 0 K, whether or not that survives to this temperature.", "The force constants were fitted to the forces in 86 randomly displaced supercells, with Born charges found by perturbation theory with r²SCAN.", "The strongest bonds set the cubic forces' share, which says little of a loosely held atom.", "The carriers' medians are weighted by the heat that each mode carries, and that of the free path needn't be the product of the other two. These medians follow whichever modes still carry the heat, so more scattering can raise them.", "Branches are counted from the lowest at each wavevector.", "The phonons' mesh has 441 wavevectors, and a listed mode's share of the heat is that of all its equivalent wavevectors together. The modes nearest Γ also stand for the longer waves that the mesh misses, so their shares, and those of the lowest frequencies, depend on the mesh.", "Tunnelling between branches is in the conductivity, and is left out of the shares of the heat and of the medians.", "The grains' walls are taken to scatter every phonon. The values by axis within one grain have the bulk crystal's tunnelling.", "Wavevectors q are in the reciprocal axes of the conventional cell.", "The values leave out spin–orbit coupling.", "The remaining notes are on the crystal's structure and ground state.", "The gap in r²SCAN is typically 20 to 30% too narrow, by our tests."], "values": {"conductivity_W_per_m_K": 21, "conductivity_by_axis_W_per_m_K": {"a": 26, "b": 16, "c": 20}, "isotopically_pure_conductivity_W_per_m_K": 21, "conductivity_in_100_nm_grains_W_per_m_K": 9.6, "conductivity_by_axis_within_one_100_nm_grain_W_per_m_K": {"a": 14, "b": 6.0, "c": 9.1}, "frequency_below_which_heat_is_carried_in_100_nm_grains_cm-1": {"50%": 94, "90%": 255}, "percent_of_heat_by_the_lowest_three_branches_in_100_nm_grains": 57, "lattice_thermal_diffusivity_mm2_per_s": 7.6, "isochoric_heat_capacity_MJ_per_m3_K": 2.73, "heat_carriers": {"median_free_path_nm": 120, "median_speed_km_per_s": 3.2, "median_lifetime_ps": 34, "percent_of_heat_capacity_that_carries_half_the_heat": 0.83}, "frequency_below_which_heat_is_carried_cm-1": {"50%": 68, "90%": 162}, "percent_of_heat_by_frequency_cm-1": {"0 to 50": 32, "50 to 100": 46, "100 to 150": 11, "150 to 200": 3, "200 to 250": 3, "250 to 300": 3, "over 300": 2}, "percent_of_heat_by_branch": {"1": 29, "2": 29, "3": 20, "4": 4, "5": 4, "6": 3, "7 to 48": 12}, "modes_that_carry_the_most_heat": [{"branch": 3, "at": "q = (1/7, 0, 0)", "equivalent_wavevectors": 2, "frequency_cm-1": 48, "speed_km_per_s": 6.7, "lifetime_ps": 78, "percent_of_heat": 2.5}, {"branch": 1, "at": "q = (1/7, 0, 1/9)", "equivalent_wavevectors": 4, "frequency_cm-1": 33, "speed_km_per_s": 3.5, "lifetime_ps": 160, "percent_of_heat": 2.4}, {"branch": 2, "at": "q = (0, 0, 1/9)", "equivalent_wavevectors": 2, "frequency_cm-1": 23, "speed_km_per_s": 3.3, "lifetime_ps": 320, "percent_of_heat": 2.3}, {"branch": 3, "at": "q = (0, 1/7, 0)", "equivalent_wavevectors": 2, "frequency_cm-1": 51, "speed_km_per_s": 6.2, "lifetime_ps": 70, "percent_of_heat": 2.3}, {"branch": 2, "at": "q = (1/7, 0, 0)", "equivalent_wavevectors": 2, "frequency_cm-1": 25, "speed_km_per_s": 3.5, "lifetime_ps": 260, "percent_of_heat": 2.3}, {"branch": 1, "at": "q = (0, 0, 1/9)", "equivalent_wavevectors": 2, "frequency_cm-1": 22, "speed_km_per_s": 3.2, "lifetime_ps": 310, "percent_of_heat": 2.2}, {"branch": 1, "at": "q = (0, 1/7, 1/9)", "equivalent_wavevectors": 4, "frequency_cm-1": 35, "speed_km_per_s": 3.3, "lifetime_ps": 150, "percent_of_heat": 2.2}, {"branch": 3, "at": "q = (1/7, 1/7, 1/9)", "equivalent_wavevectors": 8, "frequency_cm-1": 78, "speed_km_per_s": 5.6, "lifetime_ps": 27, "percent_of_heat": 2.0}], "heat_capacity_weighted_anharmonic_linewidth_percent_of_frequency": 1.1, "cubic_forces_at_classical_thermal_displacements_percent_of_harmonic": 22, "four_phonon_percent_of_heat_carrying_phonons_scattering": 8, "tunnelling_percent_of_conductivity": 1}, "structure": {"cell": {"a": 6.831, "b": 5.943, "c": 5.486}, "sites": [["Mg", "4b", 0.2492, 0.167, 0], ["In", "2a", 0, 0.3351, 0.4989], ["Sb", "2a", 0, 0.6701, 0.9952], ["N", "2a", 0, 0.349, 0.1022], ["N", "2a", 0, 0.6779, 0.632], ["N", "4b", 0.2355, 0.8337, 0.1177]], "relaxed_in": "r²SCAN", "starting_structure": "a calculated one from the Alexandria database"}, "ground_state": {"method": "r²SCAN", "program": "dft", "energy_above_hull_meV_per_atom": 7, "magnetic_order": "none"}, "notes_on_the_results": {"notes": ["The conductivity would be 9% higher without four-phonon scattering, and 1% lower in the relaxation-time approximation.", "Our own correction for the longest sound waves, which phono3py's mesh samples poorly, gives 15% of the conductivity.", "By the fitted force constants, the lowest optical mode at Γ is 90 cm⁻¹, moving the atoms mostly along a, with 56% of its kinetic energy on In and 35% on Sb; and the lowest mode of the waves that double the cell, at q = (0, 1/2, 0), is 73 cm⁻¹, moving the atoms mostly along a, with 46% of its kinetic energy on In, 37% on Sb and 12% on N.", "A separate calculation of its harmonic spectrum, by frozen waves, found no imaginary mode at its own wavevectors."]}, "run_times": {"this_property": ["Drawing of randomly displaced supercells: 2 s on 4 vCPUs (Intel Xeon).", "r²SCAN single point, 82 runs: from 7 s (48 atoms, 9 k-points) to 43 s (80 atoms, 18 k-points) on 16 vCPUs (AMD EPYC), summing to 21 min.", "r²SCAN single point, 8 runs (48 atoms, 2×2×2 k-mesh): 13 to 22 s each on 4 vCPUs (AMD EPYC), summing to 2.3 min.", "r²SCAN DFPT permittivity and Born charges with their ground state (16 atoms, 72 k-points, 336-point k-mesh for the density and further k-points of its own for the field's response): 92 s on 16 vCPUs (AMD EPYC).", "phono3py and FourPhonon, phonon Boltzmann transport with three-phonon scattering and randomly sampled four-phonon processes, after a fit of force constants to given forces (16 atoms, 441 three-phonon q-points): 3.2 min on 16 vCPUs (AMD EPYC).", "Together these used 7.1 vCPU-hours."]}}